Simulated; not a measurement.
{"series": "HCl splitting across the bonds of silicon-rich hydrogenated amorphous silicon nitride (SiN:H) with 13% H", "what_changes": "the bond", "about": "These values are gathered from the members' own records, and the series may have further members that aren't given here. A pair of members is compared in the methods that have both. The methods disagree on it if two put it in opposite orders, each by more than any stated margin, and it's otherwise too close to tell if one is within that margin. Signs are counted likewise. A percentage is null where the mean size is within the margin. Agreement between methods doesn't show that they're right.", "quantities": [{"quantity": "the lowest top over the free gas, in eV", "methods_and_checks": ["Plane-wave PAW DFT in VASP 6.6.1, at Γ, in periodic amorphous cells with no surface, which a learned potential quenched or annealed and DFT relaxed. The learned potential PET-MAD searched the bonds, and r²SCAN+rVV10 repeated a few. The other methods are single points at its structures. A molecule H–Y splits across a bond M–X, to give M–Y and X–H. It reacts, with no second one to help it, and energies have no zero-point term. A top is a path's highest saddle, and its barrier counts from the lowest minimum found before it, inside the film. A lowest value is among the few bonds that DFT repeated, and a typical one is a mean over about three near the potential's median. Energies over the free gas include the strain of making room in a cell of fixed volume, which a surface would spare, and which can outweigh the bonds' own energies in a dense film or for a large molecule. At a metal, Y usually ends among several cations, of which M is only one and needn't be the nearest, so a film's different bonds can give much the same products. In a silicate X may have no second Si, so that the reaction there cuts no bridge between two Si. These reactions missed our thin check against measurements: the lowest energies of reaction were about 1.1 eV (530%) too low, the measured ones lay between our lowest and typical ones, and one of three orders was wrong. In small molecules all four functionals put such tops about 0.2 eV (15%) under CCSD(T)'s, so their agreement doesn't bound the error. A typical value is also unsure by about 0.2 eV (11 to 27%), from the choice of bonds. In films with a metal, a harder search moved values by up to 0.4 eV (about half their size), and a large molecule's typical ones by far more."], "agreement": {"margin": 0.1, "all methods": {"on_each_pair's_order": {"agree": 3, "disagree": 0}}, "r²SCAN against r²SCAN+rVV10": {"on_each_pair's_order": {"agree": 3, "disagree": 0}, "mean_difference": 0.33, "mean_absolute_difference_as_percent_of_the_mean_size": 80.5}, "rev-vdW-DF2 against r²SCAN+rVV10": {"on_each_pair's_order": {"agree": 3, "disagree": 0}, "mean_difference": -0.0133, "mean_absolute_difference_as_percent_of_the_mean_size": 13.0}, "PBE0-D3(BJ) against r²SCAN+rVV10": {"on_each_pair's_order": {"agree": 3, "disagree": 0}, "mean_difference": -0.00333, "mean_absolute_difference_as_percent_of_the_mean_size": 2.4}}}, {"quantity": "the barrier at the bond with the lowest top, in eV", "methods_and_checks": ["Plane-wave PAW DFT in VASP 6.6.1, at Γ, in periodic amorphous cells with no surface, which a learned potential quenched or annealed and DFT relaxed. The learned potential PET-MAD searched the bonds, and r²SCAN+rVV10 repeated a few. The other methods are single points at its structures. A molecule H–Y splits across a bond M–X, to give M–Y and X–H. It reacts, with no second one to help it, and energies have no zero-point term. A top is a path's highest saddle, and its barrier counts from the lowest minimum found before it, inside the film. A lowest value is among the few bonds that DFT repeated, and a typical one is a mean over about three near the potential's median. Energies over the free gas include the strain of making room in a cell of fixed volume, which a surface would spare, and which can outweigh the bonds' own energies in a dense film or for a large molecule. At a metal, Y usually ends among several cations, of which M is only one and needn't be the nearest, so a film's different bonds can give much the same products. In a silicate X may have no second Si, so that the reaction there cuts no bridge between two Si. These reactions missed our thin check against measurements: the lowest energies of reaction were about 1.1 eV (530%) too low, the measured ones lay between our lowest and typical ones, and one of three orders was wrong. In small molecules all four functionals put such tops about 0.2 eV (15%) under CCSD(T)'s, so their agreement doesn't bound the error. A typical value is also unsure by about 0.2 eV (11 to 27%), from the choice of bonds. In films with a metal, a harder search moved values by up to 0.4 eV (about half their size), and a large molecule's typical ones by far more."], "agreement": {"margin": 0.1, "all methods": {"on_each_pair's_order": {"agree": 3, "disagree": 0}}, "r²SCAN against r²SCAN+rVV10": {"on_each_pair's_order": {"agree": 3, "disagree": 0}, "mean_difference": 0.00333, "mean_absolute_difference_as_percent_of_the_mean_size": 1.5}, "rev-vdW-DF2 against r²SCAN+rVV10": {"on_each_pair's_order": {"agree": 3, "disagree": 0}, "mean_difference": -0.05, "mean_absolute_difference_as_percent_of_the_mean_size": 7.7}, "PBE0-D3(BJ) against r²SCAN+rVV10": {"on_each_pair's_order": {"agree": 3, "disagree": 0}, "mean_difference": 0.0367, "mean_absolute_difference_as_percent_of_the_mean_size": 5.7}}}, {"quantity": "the lowest energy of reaction, in eV"}, {"quantity": "a typical top over the free gas, in eV", "methods_and_checks": ["Plane-wave PAW DFT in VASP 6.6.1, at Γ, in periodic amorphous cells with no surface, which a learned potential quenched or annealed and DFT relaxed. The learned potential PET-MAD searched the bonds, and r²SCAN+rVV10 repeated a few. The other methods are single points at its structures. A molecule H–Y splits across a bond M–X, to give M–Y and X–H. It reacts, with no second one to help it, and energies have no zero-point term. A top is a path's highest saddle, and its barrier counts from the lowest minimum found before it, inside the film. A lowest value is among the few bonds that DFT repeated, and a typical one is a mean over about three near the potential's median. Energies over the free gas include the strain of making room in a cell of fixed volume, which a surface would spare, and which can outweigh the bonds' own energies in a dense film or for a large molecule. At a metal, Y usually ends among several cations, of which M is only one and needn't be the nearest, so a film's different bonds can give much the same products. In a silicate X may have no second Si, so that the reaction there cuts no bridge between two Si. These reactions missed our thin check against measurements: the lowest energies of reaction were about 1.1 eV (530%) too low, the measured ones lay between our lowest and typical ones, and one of three orders was wrong. In small molecules all four functionals put such tops about 0.2 eV (15%) under CCSD(T)'s, so their agreement doesn't bound the error. A typical value is also unsure by about 0.2 eV (11 to 27%), from the choice of bonds. In films with a metal, a harder search moved values by up to 0.4 eV (about half their size), and a large molecule's typical ones by far more."], "agreement": {"margin": 0.1, "all methods": {"on_each_pair's_order": {"agree": 3, "disagree": 0}}, "r²SCAN against r²SCAN+rVV10": {"on_each_pair's_order": {"agree": 3, "disagree": 0}, "mean_difference": 0.35, "mean_absolute_difference_as_percent_of_the_mean_size": 18.6}, "rev-vdW-DF2 against r²SCAN+rVV10": {"on_each_pair's_order": {"agree": 3, "disagree": 0}, "mean_difference": -0.0667, "mean_absolute_difference_as_percent_of_the_mean_size": 3.5}, "PBE0-D3(BJ) against r²SCAN+rVV10": {"on_each_pair's_order": {"agree": 3, "disagree": 0}, "mean_difference": -0.0733, "mean_absolute_difference_as_percent_of_the_mean_size": 3.9}}}, {"quantity": "a typical barrier, in eV", "methods_and_checks": ["Plane-wave PAW DFT in VASP 6.6.1, at Γ, in periodic amorphous cells with no surface, which a learned potential quenched or annealed and DFT relaxed. The learned potential PET-MAD searched the bonds, and r²SCAN+rVV10 repeated a few. The other methods are single points at its structures. A molecule H–Y splits across a bond M–X, to give M–Y and X–H. It reacts, with no second one to help it, and energies have no zero-point term. A top is a path's highest saddle, and its barrier counts from the lowest minimum found before it, inside the film. A lowest value is among the few bonds that DFT repeated, and a typical one is a mean over about three near the potential's median. Energies over the free gas include the strain of making room in a cell of fixed volume, which a surface would spare, and which can outweigh the bonds' own energies in a dense film or for a large molecule. At a metal, Y usually ends among several cations, of which M is only one and needn't be the nearest, so a film's different bonds can give much the same products. In a silicate X may have no second Si, so that the reaction there cuts no bridge between two Si. These reactions missed our thin check against measurements: the lowest energies of reaction were about 1.1 eV (530%) too low, the measured ones lay between our lowest and typical ones, and one of three orders was wrong. In small molecules all four functionals put such tops about 0.2 eV (15%) under CCSD(T)'s, so their agreement doesn't bound the error. A typical value is also unsure by about 0.2 eV (11 to 27%), from the choice of bonds. In films with a metal, a harder search moved values by up to 0.4 eV (about half their size), and a large molecule's typical ones by far more."]}, {"quantity": "a typical energy of reaction, in eV", "methods_and_checks": ["Plane-wave PAW DFT in VASP 6.6.1, at Γ, in periodic amorphous cells with no surface, which a learned potential quenched or annealed and DFT relaxed. The learned potential PET-MAD searched the bonds, and r²SCAN+rVV10 repeated a few. The other methods are single points at its structures. A molecule H–Y splits across a bond M–X, to give M–Y and X–H. It reacts, with no second one to help it, and energies have no zero-point term. A top is a path's highest saddle, and its barrier counts from the lowest minimum found before it, inside the film. A lowest value is among the few bonds that DFT repeated, and a typical one is a mean over about three near the potential's median. Energies over the free gas include the strain of making room in a cell of fixed volume, which a surface would spare, and which can outweigh the bonds' own energies in a dense film or for a large molecule. At a metal, Y usually ends among several cations, of which M is only one and needn't be the nearest, so a film's different bonds can give much the same products. In a silicate X may have no second Si, so that the reaction there cuts no bridge between two Si. These reactions missed our thin check against measurements: the lowest energies of reaction were about 1.1 eV (530%) too low, the measured ones lay between our lowest and typical ones, and one of three orders was wrong. In small molecules all four functionals put such tops about 0.2 eV (15%) under CCSD(T)'s, so their agreement doesn't bound the error. A typical value is also unsure by about 0.2 eV (11 to 27%), from the choice of bonds. In films with a metal, a harder search moved values by up to 0.4 eV (about half their size), and a large molecule's typical ones by far more."], "agreement": {"margin": 0.1, "all methods": {"on_each_pair's_order": {"agree": 3, "disagree": 0}}, "r²SCAN against r²SCAN+rVV10": {"on_each_pair's_order": {"agree": 3, "disagree": 0}, "mean_difference": 0.297, "mean_absolute_difference_as_percent_of_the_mean_size": 45.2}, "rev-vdW-DF2 against r²SCAN+rVV10": {"on_each_pair's_order": {"agree": 3, "disagree": 0}, "mean_difference": 0.0533, "mean_absolute_difference_as_percent_of_the_mean_size": 8.1}, "PBE0-D3(BJ) against r²SCAN+rVV10": {"on_each_pair's_order": {"agree": 3, "disagree": 0}, "mean_difference": -0.12, "mean_absolute_difference_as_percent_of_the_mean_size": 18.3}}}]}